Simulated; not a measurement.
{"formula": "MnCr2V3(PO4)6", "space_group": "P1", "property": "magnetic ground state among collinear orders", "method": {"name": "r²SCAN+U (U = 1.7 eV on Mn, 1 eV on Cr and 1 eV on V)", "program": "dft", "known_error": "On oxides and halides with a U in our tests, it told rightly whether a magnet has a net moment or is an antiferromagnet in 158 of 184, missed measured ordered moments by 0.3 μB on average, and gave an order to 10 of 11 that really have none. Its competing phases and elements may have used any of our builds. Put on one zero, their energies agreed within 0.13 meV per atom in nine of ten, but about one magnetic run in fifty ended in another state."}, "notes": ["The moments are spins alone, and a site's is that within a sphere whose radius is about 0.4 of its atom's shortest bond.", "A label such as Cr1 counts that element's sites, in the structure's order.", "In our tests on oxides, the gap in r²SCAN with a U missed measured ones by 0.5 eV on average, and was about as often too wide as too narrow.", "With a U, an order of the d orbitals can distort a crystal far more than it really does."], "caution": "Some of these results are doubtful; see the notes after them.", "values": {"magnetic_order": "antiferromagnetic", "kind_of_order_is_decided_in_this_method": false, "net_moment_μB_per_formula_unit": 0.0, "site_moments_μB": {"Mn": [4.07, -4.07], "Cr1": [2.5, -2.5], "Cr2": [2.54, -2.54], "V1": [1.49, -1.49], "V2": [0.81, -0.81], "V3": [1.49, -1.49]}, "list_of_orders": [{"order": "the ground state's order (spins opposed in all of the Cr1–V1 pairs at 2.87 Å, all of the Cr2–V2 pairs at 2.90 Å, all of the Cr1–Mn pairs at 2.97 Å, none of the Mn–V3 pairs at 4.14 Å and all of the V1–V2 pairs at 4.22 Å)", "energy_meV_per_magnetic_atom": -4.0}, {"order": "spins opposed in all of the Cr1–V1 pairs at 2.87 Å, all of the Cr2–V2 pairs at 2.90 Å, none of the Cr1–Mn pairs at 2.97 Å, none of the Mn–V3 pairs at 4.14 Å and all of the V1–V2 pairs at 4.22 Å", "energy_meV_per_magnetic_atom": -3.3}, {"order": "spins opposed in all of the Cr1–V1 pairs at 2.87 Å, none of the Cr2–V2 pairs at 2.90 Å, all of the Cr1–Mn pairs at 2.97 Å, all of the Mn–V3 pairs at 4.14 Å and none of the V1–V2 pairs at 4.22 Å", "energy_meV_per_magnetic_atom": -3.2}, {"order": "Cr opposed to Mn and V (spins opposed in all of the Cr1–V1 pairs at 2.87 Å, all of the Cr2–V2 pairs at 2.90 Å, all of the Cr1–Mn pairs at 2.97 Å, none of the Mn–V3 pairs at 4.14 Å and none of the V1–V2 pairs at 4.22 Å)", "energy_meV_per_magnetic_atom": -2.9}, {"order": "parallel spins", "energy_meV_per_magnetic_atom": 0}, {"order": "Mn and Cr opposed to V (spins opposed in all of the Cr1–V1 pairs at 2.87 Å, all of the Cr2–V2 pairs at 2.90 Å, none of the Cr1–Mn pairs at 2.97 Å, all of the Mn–V3 pairs at 4.14 Å and none of the V1–V2 pairs at 4.22 Å)", "energy_meV_per_magnetic_atom": 0.3}, {"order": "Cr and V opposed to Mn (spins opposed in none of the Cr1–V1 pairs at 2.87 Å, none of the Cr2–V2 pairs at 2.90 Å, all of the Cr1–Mn pairs at 2.97 Å, all of the Mn–V3 pairs at 4.14 Å and none of the V1–V2 pairs at 4.22 Å)", "energy_meV_per_magnetic_atom": 5.1}]}, "structure": {"cell": {"a": 8.283, "b": 8.286, "c": 8.292, "alpha": 62.56, "beta": 62.38, "gamma": 62.4}, "sites": [["Mn", "1a", 0, 0, 0], ["Cr", "1a", 0.1482, 0.1469, 0.1483], ["Cr", "1a", 0.6474, 0.6439, 0.6484], ["V", "1a", 0.289, 0.2908, 0.2889], ["V", "1a", 0.5018, 0.4995, 0.5042], ["V", "1a", 0.7902, 0.7883, 0.7953], ["P", "1a", 0.101, 0.6937, 0.4006], ["P", "1a", 0.2004, 0.5954, 0.8989], ["P", "1a", 0.4005, 0.0994, 0.6957], ["P", "1a", 0.5979, 0.897, 0.2041], ["P", "1a", 0.6934, 0.3972, 0.1018], ["P", "1a", 0.9001, 0.2003, 0.5985], ["O", "1a", 0.0404, 0.6447, 0.8273], ["O", "1a", 0.0519, 0.2143, 0.3924], ["O", "1a", 0.0984, 0.8937, 0.2547], ["O", "1a", 0.1434, 0.5395, 0.3248], ["O", "1a", 0.1806, 0.7415, 0.9692], ["O", "1a", 0.2128, 0.3907, 0.0489], ["O", "1a", 0.2538, 0.0967, 0.8964], ["O", "1a", 0.2578, 0.6347, 0.4864], ["O", "1a", 0.3302, 0.139, 0.5404], ["O", "1a", 0.3933, 0.0491, 0.2137], ["O", "1a", 0.4054, 0.5711, 0.7397], ["O", "1a", 0.4862, 0.2564, 0.6384], ["O", "1a", 0.539, 0.3233, 0.1411], ["O", "1a", 0.5556, 0.8951, 0.713], ["O", "1a", 0.5718, 0.7373, 0.4076], ["O", "1a", 0.6335, 0.4836, 0.2583], ["O", "1a", 0.6507, 0.8239, 0.0436], ["O", "1a", 0.708, 0.5503, 0.8985], ["O", "1a", 0.7399, 0.4051, 0.5723], ["O", "1a", 0.7438, 0.9656, 0.1873], ["O", "1a", 0.8304, 0.0399, 0.6489], ["O", "1a", 0.8942, 0.2509, 0.0999], ["O", "1a", 0.8978, 0.7065, 0.5557], ["O", "1a", 0.9697, 0.1852, 0.7428]], "relaxed_in": "r²SCAN+U (U = 1.7 eV on Mn, 1 eV on Cr and 1 eV on V)", "starting_structure": "a calculated one from the Materials Project"}, "ground_state": {"method": "r²SCAN+U", "program": "dft", "energy_above_hull_meV_per_atom": 72}, "notes_on_the_results": {"notes": ["By their coarse meshes of k-points, the list's energies can be several meV off.", "The crystal's structure is within 0.1 Å of space group R3.", "The crystal's relaxation began in space group R3 with 36 atoms in the primitive cell, and didn't keep that symmetry.", "The magnetic order is undecided, since the lowest states are too close to rank with confidence. One of them has a net moment of 6.0 μB per formula unit, and the values are for another. Spins are opposed in all of the Cr1–V1 pairs at 2.82 Å and in all of the Cr2–V3 pairs at 2.88 Å.", "This is the lowest state found from 86 collinear starts. The list's distances and energies, per Mn or Cr or V atom, are from rougher runs with fewer k-points, on the structure relaxed from parallel spins. With the two compared states relaxed and with the full k-points, this state lies 7.3 meV per Mn or Cr or V atom below parallel spins. The list leaves out further states, from −3.1 up.", "The electrons with a U may settle in several states, and this is the lowest that a search found in this cell. The orbitals with a U have less symmetry than the starting structure, and the atoms were free to follow. A run that starts from free atoms' orbitals, with high parallel spins, ends instead in a metal. That lies 14 meV per atom above the lowest state that a search of the orbitals finds, with both on a starting guess that a learned potential had relaxed and DFT hadn't."]}}